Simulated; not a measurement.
{"formula": "YFeCoP2", "space_group": "I-4m2", "property": "electric field gradients and quadrupole couplings", "method": {"name": "r²SCAN", "program": "dft", "known_error": "In our tests on 74 crystals, none a known magnet or with a U, 83 quadrupole couplings lay typically 10% from the measured ones, but small ones can be far off, and in four salts with nearly degenerate d orbitals Fe's Mössbauer splittings were mostly 1.6 to 3 times too large."}, "notes": ["The gradients are for atoms at rest. Vzz is the tensor's principal value of largest size. A coupling is the size of eQVzz/h, for the isotope's tabulated quadrupole moment Q (Stone, IAEA, INDC(NDS)-0833, 2021).", "The gradients are those of the magnetic state, whose order, uneven filling of the orbitals or slight distortion can give a site a gradient or an asymmetry that the structure's symmetry forbids. Where it makes a site's atoms differ, the largest is given. An NQR line leaves out the hyperfine field of that order, which would split it.", "The remaining notes are on the crystal's structure and ground state.", "r²SCAN puts the magnetic metals Cr, Fe and Co too low in energy beside many of their compounds, so one that has been made can seem unstable, most of all where that element is among its competing phases.", "r²SCAN can give a metal moments that are too large, or that the real one lacks, and can choose the wrong order."], "caution": "Some of these results are doubtful; see the notes after them.", "values": {"sites": {"Y": {"Vzz_1e21_V_per_m2": -2.51, "asymmetry": 0.07}, "Fe": {"Vzz_1e21_V_per_m2": 2.52, "asymmetry": 0.0}, "Co": {"Vzz_1e21_V_per_m2": -1.54, "asymmetry": 0.0, "Vzz_axis": "along c", "isotope": "59Co", "quadrupole_coupling_size_MHz": 15.7, "highest_NQR_line_MHz": 3.36}, "P": {"Vzz_1e21_V_per_m2": 5.75, "asymmetry": 0.05}}}, "structure": {"cell": {"a": 3.843, "c": 9.416}, "sites": [["Y", "2a", 0, 0, 0], ["Fe", "2c", 0, 0.5, 0.25], ["Co", "2d", 0, 0.5, 0.75], ["P", "4e", 0, 0, 0.3675]], "relaxed_in": "r²SCAN", "starting_structure": "a calculated one from the Open Quantum Materials Database"}, "ground_state": {"method": "r²SCAN", "program": "dft", "energy_above_hull_meV_per_atom": 64, "magnetic_order": "antiferromagnetic"}, "notes_on_the_results": {"notes": ["By Löwdin's projections, Co's d orbitals hold 8.07 electrons, and dxy + dx²−y² − (dxz + dyz)/2 − dz² is −0.11, with z along the axis of Vzz. These counts move charge from anions to cations, so they compare only between sites with like neighbours, and to about 0.03 electron. A positive imbalance makes Vzz more positive, but uneven p orbitals, which aren't counted, often outweigh it.", "At Y, Fe and P, a coarser mesh of k-points may change the gradient by up to a quarter, or by 0.04 × 10²¹ V/m² where it is small."]}, "run_times": {"this_property": ["r²SCAN single point with electric field gradients, 2 runs (20 atoms, spin-polarised): 57 s (392 k-points) and 88 s (800 k-points) on 16 vCPUs (AMD EPYC).", "r²SCAN single point (20 atoms, 392 k-points, spin-polarised): 54 s on 16 vCPUs (AMD EPYC).", "Together these used 53 vCPU-minutes."]}}